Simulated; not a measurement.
{"formula": "Ca2AuZn4Ga3", "space_group": "P-4m2", "property": "electric field gradients and quadrupole couplings", "method": {"name": "r²SCAN", "program": "dft", "known_error": "These runs use's own PAW data, which differ from the ground state's."}, "notes": ["The gradients are for atoms at rest. Vzz is the tensor's principal value of largest size. A coupling is the size of eQVzz/h, for the isotope's tabulated quadrupole moment Q (Stone, IAEA, INDC(NDS)-0833, 2021). A site's number counts its element's sites in the structure's order.", "Spin–orbit coupling is left out, which can move the gradients at and beside Au. In our tests it moved some heavy elements' by next to nothing, and Bi's in Bi₂Se₃ by over half."], "caution": "Some of these results are doubtful; see the notes after them.", "structure": {"cell": {"a": 4.192, "c": 10.827}, "sites": [["Ca", "2g", 0, 0.5, 0.2502], ["Au", "1a", 0, 0, 0], ["Zn", "1c", 0.5, 0.5, 0.5], ["Zn", "1d", 0, 0, 0.5], ["Zn", "2g", 0, 0.5, 0.8604], ["Ga", "1b", 0.5, 0.5, 0], ["Ga", "2g", 0, 0.5, 0.6338]], "relaxed_in": "r²SCAN", "starting_structure": "a calculated one from the Alexandria database"}, "values": {"sites": {"Ca": {"Vzz_1e21_V_per_m2": 0.9, "asymmetry": 0.48, "isotope": "43Ca", "quadrupole_coupling_size_MHz": 0.891, "highest_NQR_line_MHz": 0.186}, "Au": {"Vzz_1e21_V_per_m2": -3.5, "asymmetry": 0.0, "Vzz_axis": "along c", "isotope": "197Au", "quadrupole_coupling_size_MHz": 46.3, "highest_NQR_line_MHz": 23.1}, "Zn1": {"Vzz_1e21_V_per_m2": -1.59, "asymmetry": 0.0, "isotope": "67Zn", "quadrupole_coupling_size_MHz": 4.7, "highest_NQR_line_MHz": 1.41}, "Zn2": {"Vzz_1e21_V_per_m2": -1.32, "asymmetry": 0.0, "isotope": "67Zn", "quadrupole_coupling_size_MHz": 3.9, "highest_NQR_line_MHz": 1.17}, "Zn3": {"Vzz_1e21_V_per_m2": 1.69, "asymmetry": 0.99, "isotope": "67Zn", "quadrupole_coupling_size_MHz": 4.98, "highest_NQR_line_MHz": 1.32}, "Ga1": {"Vzz_1e21_V_per_m2": -3.77, "asymmetry": 0.0, "isotope": "69Ga", "quadrupole_coupling_size_MHz": 15.6, "highest_NQR_line_MHz": 7.8}, "Ga2": {"Vzz_1e21_V_per_m2": -0.81, "asymmetry": 0.46, "isotope": "69Ga", "quadrupole_coupling_size_MHz": 3.33, "highest_NQR_line_MHz": 1.72}}}, "ground_state": {"method": "r²SCAN", "program": "dft", "energy_above_hull_meV_per_atom": 49, "magnetic_order": "none"}, "notes_on_the_results": {"notes": ["At Au, a coarser mesh of k-points changes the gradient by 14%.", "By Löwdin's projections in the DFT code, Au's d orbitals hold 9.68 electrons, and dxy + dx²−y² − (dxz + dyz)/2 − dz² is −0.02, with z along the axis of Vzz. These counts move charge from anions to cations, so they compare only between sites with like neighbours, and to about 0.03 electron. A positive imbalance makes Vzz more positive, but uneven p orbitals, which aren't counted, often outweigh it.", "The gradient at Au is less sure than the known error says. Those of linear gold(I) were 11 to 38% too small, and those of square-planar gold(III) up to 1.9 mm/s off, most of all where the measured one is near zero.", "At Ca, Zn1, Zn2, Zn3, Ga1 and Ga2, a coarser mesh of k-points may change the gradient by up to a quarter, or by 0.04 × 10²¹ V/m² where it is small.", "Where the asymmetry is near 1, Vzz's sign and axis say little."]}, "run_times": {"this_property": ["r²SCAN single point with electric field gradients (10 atoms, 2,000 k-points): 2.3 min on 4 vCPUs (Intel Xeon).", "r²SCAN single point with electric field gradients on a coarser k-mesh as a check (10 atoms, 968 k-points): 82 s on 4 vCPUs (Intel Xeon).", "r²SCAN single point (10 atoms, 432 k-points): 38 s on 4 vCPUs (AMD EPYC).", "Together these used 17 vCPU-minutes."]}}